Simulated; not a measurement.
{"series": "The Ir adatom on IrSi (MnP type)", "what_changes": "the face", "about": "These values are gathered from the members' own records, and the series may have further members that aren't given here. A pair of members is compared in the methods that have both. The methods disagree on it if two put it in opposite orders, each by more than any stated margin, and it's otherwise too close to tell if one is within that margin. Signs are counted likewise. A percentage is null where the mean size is within the margin. Agreement between methods doesn't show that they're right.", "quantities": [{"quantity": "its migration barrier in the easiest direction, in eV", "methods_and_checks": ["Plane-wave DFT, on the structures of each member's meta-GGA, which began from a learned potential's search. PBEsol and RPBE are single points. A migration barrier is the highest saddle of the lowest route found on which the defect advances without end, over the lowest form that has the same atoms, which needn't lie on that route. The faces are bare and relaxed, and are ideal cuts unless a note says otherwise. A plane's energy here is the mean of an ideal cut's two sides, so a single face of another plane can be lower. This method missed its lab check. The main method differed from 11 measured barriers of a metal's own adatom, on faces of Al, Cu, Ir, Rh and W, by 22% on average (9 too high), and gave no value for 1 more. Our limit for passing is 20%. Vacancies, formation energies and compounds' faces are unchecked."], "members": [{"member": "(010)", "note": "Its cell has 96 sites. The potential's search left paths untried or unsettled that might be lower across [100]. Some of its structures, but not all, have moments on the slab's held underside, and their magnetism lowers them by up to 0.07 eV in r²SCAN. So that much of its energies' differences may not be the defect's own. In r²SCAN the Ir adatom on (010) forms for under 0.15 eV, so in equilibrium this face wouldn't stay as it was cut.", "r²SCAN": 1.3, "PBEsol": 1.39, "RPBE": 1.17}, {"member": "(011)", "note": "Its cell has 104 sites. The potential's search left paths untried or unsettled that might be lower along [100]. The search found other magnetic states, lower by up to 0.13 eV in r²SCAN. Their energies are used, but their structures weren't relaxed again. r²SCAN tends to overstate metals' magnetism.", "r²SCAN": 1.42, "PBEsol": 1.52, "RPBE": 1.3}], "agreement": {"margin": 0.05, "all methods": {"on_each_member's_sign": {"agree": 2, "disagree": 0}, "on_each_pair's_order": {"agree": 1, "disagree": 0}}, "PBEsol against r²SCAN": {"on_each_member's_sign": {"agree": 2, "disagree": 0}, "on_each_pair's_order": {"agree": 1, "disagree": 0}, "mean_difference": 0.095, "mean_absolute_difference_as_percent_of_the_mean_size": 7.0, "mean_absolute_difference_in_changes_between_members_as_percent_of_their_mean_size": 8.3}, "RPBE against r²SCAN": {"on_each_member's_sign": {"agree": 2, "disagree": 0}, "on_each_pair's_order": {"agree": 1, "disagree": 0}, "mean_difference": -0.125, "mean_absolute_difference_as_percent_of_the_mean_size": 9.2, "mean_absolute_difference_in_changes_between_members_as_percent_of_their_mean_size": 8.3}}}]}